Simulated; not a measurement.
{"material": "amorphous SiO₂/largely crystalline HfO₂ with an oxide layer of 75% Y and 25% Sc", "family": "dipole layers between amorphous silica and largely crystalline hafnia", "design": {"dopant": "Y", "codopant": "Sc", "share": 25}, "added_cations_1e14_per_cm2": {"Sc": 1.81, "Y": 5.44}, "method": "Learned potentials made this structure. NEP89 quenched the two films, and PET-MAD relaxed them, and then, with every mass set to 25 u, melted the middle of the stack at 5000 K, held it at 3200 K for 4.5 ps, cooled it to 1400 K in 9 ps and then to 100 K, and relaxed it. r²SCAN at 500 eV (PAW, Γ point, dipole correction) then relaxed it for up to 12 steps, towards 0.12 eV/Å. Atoms tagged 0 stayed where the potentials put them, and those tagged 2 moved as one body. The undoped stacks' and crystalline oxides' values were calculated beforehand in the DFT code, with the same PAW files. A threshold shift is the vacuum step of a blank, which is the same stack with a layer of HfO₂, less this stack's.", "check_against_measurements": "This method missed its check: for six elements, differences between mean shifts were 0.32 V off, where 0.25 was allowed and predicting no change gives 0.44. That supports a large change's direction, and not its size. The other quantities are unchecked. Measured with Sc alone, in other stacks: −0.05 V for a whole film of its oxide, with fixed charge taken out (Adachi et al., ECS Transactions 11(4), 157, 2007). Measured with Y alone, in other stacks: −0.14 V for 0.1 nm of its oxide, and −0.22 V for 0.7 nm (Zheng et al., IEEE Transactions on Electron Devices, 2022).", "limits": "There is no silicon channel, gate metal or fixed charge, and the layer was put at the interface by hand. The potentials have no explicit long-range electrostatics. PET-MAD's energies favour large dipoles more than r²SCAN's do, so it probably exaggerates differences between layers. The slab's free faces can set its gap. The melt's height is fixed by an assumed volume for each oxide, which the added thickness mostly repeats.", "note": "This is one small glass. Its step scatters from glass to glass by 0.6 to 1.2 V, depending on the layer, so only the mean of many is a prediction. A state's shares are as the DFT code divides it among the atoms, and another division would give other shares.", "zero_of_the_shifts": "The blank only adds HfO₂ to HfO₂, which should shift nothing, yet its vacuum step lies 0.26 ± 0.05 V from that of the stack with no layer, for an unknown cause. So the zero of these shifts is unsure by about that much, and those from the blank were mostly more negative than the measured ones.", "threshold_shift_of_all_cells_V": {"mean": -0.371, "standard_error": 0.071, "cells": 128, "mean_from_the_stack_with_no_layer": -0.106}, "r2SCAN": {"vacuum_step_hafnia_less_silica_eV": -1.299, "slab_gap_eV": 4.279, "highest_filled_state_shares": {"O": 0.95, "Si": 0.01, "Hf": 0.03, "Sc": 0.0, "Y": 0.01}, "lowest_empty_state_shares": {"O": 0.48, "Si": 0.01, "Hf": 0.28, "Sc": 0.08, "Y": 0.15}, "threshold_shift_V": -0.323, "largest_force_left_eV_per_angstrom": 0.275, "dopants": {"Sc": {"effective_coordination_number": 5.12, "oxygen_bond_angstrom": 2.087, "share_of_its_oxygens_on_Si": 0.18, "share_of_its_oxygens_on_Hf": 0.91}, "Y": {"effective_coordination_number": 5.05, "oxygen_bond_angstrom": 2.278, "share_of_its_oxygens_on_Si": 0.52, "share_of_its_oxygens_on_Hf": 0.64}}, "Si_O_Si_bridges": 41, "oxygens_on_one_Si": 14, "O_O_bonds": 0}, "structure_from_the_learned_potentials": {"cell_angstrom": [10.5, 10.5, 29.0], "elements": "O Si O Si O O O Si Si Si Si O O O O O O O Si O O O O O O O O Si Si O O O Si Si Si Si O O O O O Si O Si Si O O Si O O O Si Si Si O O Si O O O O O O O O O O Si Si O O Si O O O O Hf O Hf O Hf O O O O O O O Hf O O O O Hf O Hf Hf Hf Hf Hf O O O O O O O O Hf Hf O O O O O O O O Hf Hf O O Hf O Hf O O Hf O Hf O Hf O O Hf O Hf O Hf Hf O Hf O O Sc O Y O O O O Y O O Y O O Y Y Y Sc O O O", "tags": "11100011011101111000110011011101001011001111000111100000000100000100000112211211111112122112122122112222121111211122211212222222211211212212112211111111111111111111", "positions_angstrom": [[0.251, 5.678, 12.215], [3.079, 1.829, 12.06], [6.344, 2.615, 9.854], [8.991, 2.382, 6.36], [5.299, 9.043, 7.259], [9.316, 6.219, 5.274], [2.335, 1.643, 10.625], [9.161, 1.01, 11.645], [4.609, 7.704, 7.842], [0.581, 5.886, 13.832], [5.909, 2.61, 11.449], [2.008, 9.715, 9.908], [9.418, 9.768, 7.621], [3.45, 7.997, 15.3], [6.897, 5.594, 9.575], [2.177, 6.062, 13.99], [4.282, 5.155, 9.63], [3.86, 3.095, 8.147], [1.38, 1.75, 6.719], [6.755, 5.609, 5.266], [1.964, 2.749, 12.87], [4.921, 7.593, 9.439], [10.026, 8.776, 5.273], [5.055, 3.831, 6.008], [6.43, 3.858, 12.317], [8.476, 1.269, 10.178], [8.08, 2.36, 7.714], [5.455, 6.168, 10.078], [9.311, 6.368, 11.644], [8.153, 5.593, 12.401], [10.437, 7.407, 7.472], [6.352, 1.273, 12.18], [5.292, 5.45, 5.94], [2.692, 6.386, 6.291], [2.511, 0.64, 9.352], [8.342, 5.941, 8.9], [5.612, 6.286, 11.694], [9.448, 5.674, 10.096], [0.071, 2.704, 6.632], [8.96, 0.892, 5.655], [1.882, 4.223, 9.633], [2.857, 6.464, 15.434], [9.172, 7.894, 12.052], [0.774, 9.382, 10.896], [9.948, 10.167, 6.123], [8.339, 5.241, 7.459], [8.464, 3.611, 5.441], [7.385, 1.642, 9.042], [9.681, 2.414, 12.311], [1.156, 8.838, 12.387], [4.299, 2.78, 11.648], [4.161, 2.634, 6.625], [5.199, 0.071, 7.774], [8.218, 5.172, 5.84], [0.951, 0.298, 6.121], [2.693, 2.35, 5.953], [10.4, 7.28, 5.841], [2.547, 5.174, 7.384], [3.906, 0.121, 8.752], [10.376, 8.483, 9.867], [8.208, 7.57, 8.74], [5.4, 6.366, 7.307], [3.919, 6.022, 5.257], [6.625, 0.3, 8.482], [1.715, 1.569, 8.282], [0.034, 0.296, 11.129], [4.995, 1.237, 6.648], [9.597, 8.398, 8.471], [3.162, 4.442, 8.712], [3.12, 7.67, 7.185], [1.366, 6.71, 5.439], [6.567, 5.413, 12.719], [6.306, 5.767, 14.249], [1.786, 9.682, 23.739], [1.787, 6.184, 23.743], [5.379, 8.03, 17.621], [4.25, 0.849, 19.586], [1.785, 2.682, 23.74], [9.78, 9.128, 13.629], [8.086, 2.803, 19.163], [7.606, 9.237, 16.775], [2.638, 4.025, 18.55], [3.486, 0.45, 12.769], [8.415, 6.185, 19.171], [7.902, 4.323, 16.596], [4.191, 4.435, 21.73], [8.308, 9.287, 18.841], [9.441, 4.44, 21.728], [2.937, 7.933, 23.315], [5.456, 9.746, 20.113], [0.031, 9.751, 20.068], [9.445, 7.932, 21.73], [5.607, 6.157, 20.099], [2.934, 0.933, 23.312], [6.712, 0.935, 21.926], [1.142, 2.646, 18.269], [0.351, 9.682, 22.21], [5.602, 6.184, 22.214], [4.724, 7.884, 19.511], [9.462, 7.829, 19.631], [9.438, 0.939, 21.727], [1.466, 4.435, 21.925], [9.478, 9.686, 23.678], [9.476, 2.687, 23.679], [6.005, 9.698, 15.681], [9.479, 6.184, 23.685], [10.262, 7.141, 14.467], [0.288, 6.064, 20.132], [1.566, 5.951, 18.498], [9.208, 4.422, 19.652], [6.716, 4.436, 21.924], [4.696, 1.005, 17.654], [5.114, 2.617, 20.064], [5.407, 4.036, 17.76], [4.188, 0.934, 21.729], [7.038, 6.184, 23.742], [4.228, 9.685, 23.687], [0.631, 0.146, 14.204], [4.138, 9.622, 16.704], [8.183, 0.935, 23.311], [3.298, 9.325, 18.781], [4.228, 6.182, 23.683], [8.188, 7.933, 23.314], [1.471, 7.934, 21.924], [2.934, 4.432, 23.314], [7.035, 2.686, 23.741], [6.718, 7.933, 21.925], [5.598, 2.685, 22.213], [7.037, 9.683, 23.74], [8.958, 0.793, 19.269], [0.491, 7.862, 18.298], [5.599, 9.683, 22.214], [0.075, 2.775, 20.042], [7.887, 7.241, 16.573], [0.348, 2.685, 22.21], [8.582, 0.024, 12.788], [8.185, 4.435, 23.313], [1.462, 0.934, 21.923], [1.352, 9.827, 18.345], [0.35, 6.185, 22.214], [10.438, 0.908, 17.976], [6.936, 2.752, 17.288], [4.193, 7.94, 21.732], [4.225, 2.684, 23.682], [2.411, 9.83, 14.178], [5.885, 2.428, 15.564], [5.694, 0.752, 14.134], [3.772, 0.494, 15.208], [3.258, 6.488, 19.246], [7.72, 0.846, 17.576], [2.298, 1.174, 19.075], [9.512, 5.82, 16.286], [3.932, 5.329, 15.878], [1.61, 6.289, 16.519], [3.873, 2.974, 16.38], [10.486, 4.503, 18.006], [8.908, 9.496, 15.392], [0.702, 3.622, 11.153], [0.448, 2.32, 14.395], [6.099, 5.924, 16.344], [4.447, 4.527, 19.576], [10.496, 4.575, 14.609], [2.035, 9.762, 16.53], [1.647, 2.595, 16.29]]}, "structure_after_r2SCAN": {"cell_angstrom": [10.5, 10.5, 29.0], "elements": "O Si O Si O O O Si Si Si Si O O O O O O O Si O O O O O O O O Si Si O O O Si Si Si Si O O O O O Si O Si Si O O Si O O O Si Si Si O O Si O O O O O O O O O O Si Si O O Si O O O O Hf O Hf O Hf O O O O O O O Hf O O O O Hf O Hf Hf Hf Hf Hf O O O O O O O O Hf Hf O O O O O O O O Hf Hf O O Hf O Hf O O Hf O Hf O Hf O O Hf O Hf O Hf Hf O Hf O O Sc O Y O O O O Y O O Y O O Y Y Y Sc O O O", "tags": "11100011011101111000110011011101001011001111000111100000000100000100000112211211111112122112122122112222121111211122211212222222211211212212112211111111111111111111", "positions_angstrom": [[0.318, 5.501, 12.087], [2.976, 1.87, 11.917], [6.487, 2.647, 9.816], [8.991, 2.382, 6.36], [5.299, 9.043, 7.259], [9.316, 6.219, 5.274], [2.099, 1.59, 10.574], [9.035, 0.794, 11.68], [4.609, 7.704, 7.842], [0.798, 5.676, 13.676], [5.884, 2.537, 11.343], [1.953, 9.687, 9.836], [9.418, 9.768, 7.621], [4.12, 6.908, 15.534], [6.898, 5.594, 9.553], [2.415, 5.746, 13.744], [4.287, 5.167, 9.614], [3.86, 3.095, 8.147], [1.38, 1.75, 6.719], [6.755, 5.609, 5.266], [1.926, 2.858, 12.689], [4.926, 7.604, 9.437], [10.026, 8.776, 5.273], [5.055, 3.831, 6.008], [6.189, 3.797, 12.274], [8.559, 1.099, 10.121], [8.08, 2.36, 7.714], [5.464, 6.172, 10.06], [9.364, 6.164, 11.587], [8.191, 5.28, 12.194], [10.437, 7.407, 7.472], [6.44, 1.206, 12.001], [5.292, 5.45, 5.94], [2.692, 6.386, 6.291], [2.484, 0.612, 9.325], [8.342, 5.941, 8.9], [5.691, 6.3, 11.663], [9.494, 5.58, 10.001], [0.071, 2.704, 6.632], [8.96, 0.892, 5.655], [1.893, 4.208, 9.641], [3.199, 5.598, 15.193], [9.18, 7.672, 12.019], [0.819, 9.206, 10.874], [9.948, 10.167, 6.123], [8.339, 5.241, 7.459], [8.464, 3.611, 5.441], [7.443, 1.598, 9.031], [9.646, 2.163, 12.306], [1.343, 8.585, 12.282], [4.269, 2.564, 11.293], [4.161, 2.634, 6.625], [5.199, 0.071, 7.774], [8.218, 5.172, 5.84], [0.951, 0.298, 6.121], [2.693, 2.35, 5.953], [10.4, 7.28, 5.841], [2.547, 5.174, 7.384], [3.906, 0.121, 8.752], [10.407, 8.358, 9.838], [8.208, 7.57, 8.74], [5.4, 6.366, 7.307], [3.919, 6.022, 5.257], [6.625, 0.3, 8.482], [1.715, 1.569, 8.282], [-0.13, -0.109, 11.374], [4.995, 1.237, 6.648], [9.597, 8.398, 8.471], [3.162, 4.442, 8.712], [3.12, 7.67, 7.185], [1.366, 6.71, 5.439], [6.61, 5.306, 12.608], [6.497, 5.68, 14.132], [2.046, 8.963, 23.385], [2.047, 5.465, 23.39], [5.879, 7.527, 17.469], [4.508, 0.148, 19.217], [2.045, 1.962, 23.386], [9.889, 8.897, 13.538], [8.323, 2.179, 18.918], [7.759, 8.655, 16.672], [2.85, 3.305, 18.395], [3.233, 0.504, 12.66], [8.729, 5.509, 18.805], [8.18, 3.773, 16.398], [4.452, 3.715, 21.376], [8.574, 8.689, 18.694], [9.701, 3.72, 21.375], [3.197, 7.214, 22.961], [5.673, 9.061, 19.785], [0.439, 8.977, 19.706], [9.705, 7.213, 21.376], [5.87, 5.458, 19.755], [3.194, 0.213, 22.958], [6.972, 0.216, 21.572], [1.431, 1.914, 17.93], [0.611, 8.963, 21.856], [5.862, 5.464, 21.86], [4.967, 7.203, 19.209], [9.74, 7.175, 19.284], [9.698, 0.219, 21.373], [1.726, 3.715, 21.571], [9.738, 8.967, 23.324], [9.736, 1.967, 23.326], [6.289, 8.982, 15.381], [9.739, 5.465, 23.332], [10.545, 6.938, 14.348], [0.584, 5.391, 19.791], [1.867, 5.172, 18.196], [9.491, 3.743, 19.302], [6.976, 3.716, 21.57], [4.97, 0.307, 17.314], [5.391, 1.896, 19.709], [5.619, 3.368, 17.414], [4.448, 0.214, 21.376], [7.299, 5.464, 23.389], [4.489, 8.966, 23.334], [0.66, -0.046, 14.086], [4.444, 8.853, 16.301], [8.443, 0.215, 22.958], [3.527, 8.561, 18.345], [4.489, 5.462, 23.329], [8.448, 7.214, 22.96], [1.731, 7.214, 21.57], [3.194, 3.712, 22.96], [7.295, 1.967, 23.387], [6.979, 7.213, 21.572], [5.858, 1.966, 21.86], [7.297, 8.963, 23.386], [9.271, 0.199, 18.999], [0.658, 7.119, 17.822], [5.859, 8.964, 21.861], [0.286, 1.977, 19.68], [8.126, 6.698, 16.377], [0.609, 1.965, 21.857], [8.417, -0.189, 12.853], [8.446, 3.715, 22.959], [1.723, 0.214, 21.569], [1.601, 9.086, 17.885], [0.611, 5.466, 21.86], [10.705, 0.188, 17.62], [7.227, 2.192, 17.05], [4.454, 7.22, 21.379], [4.485, 1.964, 23.328], [2.447, 9.669, 13.909], [6.347, 1.724, 15.28], [6.291, 0.113, 13.873], [4.204, -0.205, 14.827], [3.603, 5.771, 18.76], [7.962, 0.242, 17.392], [2.558, 0.411, 18.679], [9.762, 5.396, 16.184], [4.15, 4.292, 15.341], [1.94, 5.461, 16.244], [4.224, 2.104, 15.934], [10.765, 3.761, 17.684], [9.044, 9.062, 15.272], [0.532, 3.455, 10.94], [0.532, 2.147, 14.239], [6.228, 5.47, 16.158], [4.714, 3.811, 19.228], [10.66, 4.352, 14.404], [2.329, 9.046, 16.029], [1.953, 1.948, 15.969]]}, "run_times": ["melt and quench of 2 cells with the learned potential PET-MAD, 64 runs (164 atoms): 2,374 to 6,176 s each on 4 vCPUs (AMD EPYC, Intel Xeon).", "r²SCAN relaxation, 128 runs (164 atoms): 116 to 1,543 s each on 16 vCPUs (AMD EPYC, Intel Xeon).", "HSE06 single point, 4 runs (164 atoms): 417 to 856 s each on 16 vCPUs (AMD EPYC, Intel Xeon)."]}